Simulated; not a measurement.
{"formula": "ZrAu4Ga2", "space_group": "R-3m", "property": "Bader charges", "method": {"name": "r²SCAN, with Bader's analysis of the density", "program": "our DFT code", "known_error": "In our tests on over 100 crystals, our DFT code's and VASP's mean charges of an element differed by 0.01 e in the median, and by about 0.3 e at most, in perchlorates, where our DFT code's match a calculation with all the electrons."}, "notes": ["Sites are numbered by element in the order of the structure's list, and are given only where an element's atoms differ by 0.05 e or more.", "A Bader charge is not an oxidation state: in a salt it's usually smaller, and in an alloy it also counts how the atoms share the space.", "Our own script averages the atoms' charges, and gives any maximum of the density on a bond between two like atoms of a non-metal or metalloid to those atoms.", "Electrons between the atoms, as in an electride, count as an atom's unless the density has a maximum there.", "The values leave out spin–orbit coupling."], "structure": {"cell": {"a": 4.37, "c": 23.442}, "sites": [["Zr", "3a", 0, 0, 0], ["Au", "6c", 0, 0, 0.1333], ["Au", "6c", 0, 0, 0.3943], ["Ga", "6c", 0, 0, 0.246]], "relaxed_in": "r²SCAN", "starting_structure": "a calculated one from the Alexandria database"}, "values": {"mean_charges_e": {"Zr": 1.81, "Au": -0.74, "Ga": 0.58}, "charges_of_unlike_sites_e": {"Au1": -0.44, "Au2": -1.04}, "mean_basin_volumes_Å3": {"Zr": 13.9, "Au": 22.4, "Ga": 13.0}}, "ground_state": {"method": "r²SCAN", "program": "our DFT code", "energy_above_hull_meV_per_atom": 81, "magnetic_order": "none"}, "run_times": {"this_property": ["Our DFT code, r²SCAN single point with Bader charges (7 atoms, 864 k-points): 40 s on 4 vCPUs (Intel Xeon)."]}}